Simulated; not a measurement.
{"formula": "Y(CN2)F", "space_group": "P2_1/m", "property": "point defect", "of": {"defect": "O on N's site", "site": ["N", "2e", 0.5595, 0.25, 0.7831]}, "method": {"name": "HSE06 supercell at one k-point, with the atoms held where r²SCAN left them after a search in PBEsol, and corrected for its size", "program": "VASP 6.6.1, with our DFT code for the band gap and the permittivities, and pydefect 0.10.1 for the correction"}, "notes": ["Charges from +1 to −1 were calculated, in a supercell of 80 atoms whose images lie 10.5 Å apart. There, at one mean-value k-point, away from Γ, VASP relaxed eleven defect structures with PBEsol, and then, with r²SCAN, the best at each charge that the defect held. A relaxation stops, often at its first step in the second functional, once it is predicted to gain under 4 meV more in the first or 8 meV in the second, and that gain is counted. One that runs out of steps may have up to 50 meV left. The size correction (after Kumagai and Oba) uses a static permittivity of 8.2 to 13.9 by axis. Of two sites it is on the one that is lowest at a charge of +1, by 0.03 eV in PBEsol. Its other charges were started only there, and on another site its levels may differ.", "Only the nearest neighbours are listed, so longer bonds may be left out.", "The remaining notes are on the crystal's structure and ground state.", "The gap in r²SCAN is typically 20 to 30% too narrow, by our tests."], "caution": "Some of these results are doubtful; see the notes after them.", "structure": {"cell": {"a": 5.421, "b": 3.504, "c": 6.452, "beta": 97.38}, "sites": [["Y", "2e", 0.1443, 0.25, 0.2687], ["C", "2e", 0.3517, 0.25, 0.8318], ["N", "2e", 0.1381, 0.25, 0.8803], ["N", "2e", 0.5595, 0.25, 0.7831], ["F", "2e", 0.8346, 0.25, 0.4867]], "relaxed_in": "r²SCAN", "starting_structure": "a calculated one from the Alexandria database"}, "values": {"host_band_gap_eV": 4.56, "stable_charges": [1, -1], "transition_levels": [{"charges": "+1/-1", "above_valence_band_eV": 3.35, "below_conduction_band_eV": 1.2}]}, "ground_state": {"method": "r²SCAN", "program": "our DFT code", "energy_above_hull_meV_per_atom": 12, "magnetic_order": "none"}, "notes_on_the_results": {"notes": ["VASP then ran HSE06 on three of the defect's structures and on the perfect cell, with the atoms held. Those are the states that were stable in r²SCAN or might become so, and the hybrid hasn't tested any other charge. The valence-band top is the perfect cell's highest level, moved by r²SCAN's step from its k-point to the true top, and the gap of 4.6 eV is HSE06's by our DFT code.", "As the Fermi level rises through the gap, the defect's charge goes from +1 to −1. (+1/−1) lies 3.35 eV above the valence-band top and 1.20 eV below the conduction-band bottom. It takes more than one electron at once (negative U), and there the charge 0 lies 0.22 eV higher.", "Counting from the valence-band top, the study from r²SCAN's energies, in the same gap, has (+1/−1) at 3.28 eV.", "At a charge of +1, it has 1 C at 1.20 Å, where N had 1 C at 1.21 Å. At a charge of −1, it has 1 C at 1.37 Å, where N had 1 C at 1.21 Å.", "HSE06 often makes so wide a gap too narrow, by a few tenths of an eV or, in the widest, by over 2 eV, so levels may lie further from one edge or both than is given, and one just inside the true gap may be missed."], "on_the_method": {"known_error": "Twenty donors' levels were 0.13 eV from measured ones on average, but the eight deeper than 0.1 eV were 0.3 off and the worst 1.2."}}, "run_times": {"this_property": ["Our DFT code, r²SCAN single point (10 atoms, 80 k-points): 6 s on 4 vCPUs (Intel Xeon).", "Our DFT code, HSE06 single point with band energies (10 atoms, 48 k-points, bands at 1 k-point): 19 s on 16 vCPUs (AMD EPYC).", "Our DFT code, r²SCAN single point with band energies (10 atoms, 160 k-points, bands at 4 k-points): 9 s on 4 vCPUs (Intel Xeon).", "Our DFT code, r²SCAN DFPT Γ-point phonons, permittivity and Born charges with their ground state (10 atoms, 80 k-points, further k-points of its own for the field's response): 14 s on 16 vCPUs (AMD EPYC).", "pydefect, finite-size charge corrections, 12 runs: 2 to 3 s each on 4 vCPUs, summing to 33 s.", "Its runs, timed or not, include those on the perfect crystal, and the semilocal search for the defect's structures."]}}